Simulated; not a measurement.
{"formula": "Pd3SbP", "space_group": "P2_1/c", "property": "orbital make-up of the electronic states", "method": {"name": "r²SCAN, with Löwdin's projections of the states", "program": "our DFT code", "known_error": "In our tests on 61 crystals, our DFT code and VASP agreed within 0.05 eV on a centre and 1 point on a share nine times in ten, but another choice of orbitals often changes a share by 10 to 60% of itself, and typically moves a centre by 0.1 eV, or by 0.3 for an early metal's d and 0.7 for a metal's p."}, "notes": ["Our DFT code projects the states on free atoms' orbitals, made orthogonal by Löwdin's method, and our own script averages over energy, so counts and shares are approximate.", "A shell's centre is the mean energy of the middle 80% of its filled states, over all its element's atoms, and its marks are the means around their 10% and 90% points. Its count includes its share of the bonds, so a formally empty shell has one too.", "Energies are from the Fermi level, and states are counted down to −12 eV, or −17 for Sb 5s, Sb 5p and P 3p. A shell may have gaps between its marks, so its centre is a mean and needn't be a level. Weight in a distant band can pull a mark far out, and the centre too.", "Densities of states are of both spins, and are converged to about 5%, except beside narrow peaks and in dips. Those at the Fermi level are averaged over about 0.1 eV, so beside a steep edge they take in its tail.", "The rest of the states lies in shells that aren't named, such as most elements' outer s, or in no orbital, as between the atoms. Most metals' empty p shells aren't projected on, so their neighbours' counts and shares take in part of that weight.", "These states are calculated without spin–orbit coupling, which would split Sb 5p."], "structure": {"cell": {"a": 7.054, "b": 5.504, "c": 9.051, "beta": 101.74}, "sites": [["Pd", "4e", 0.0254, 0.1875, 0.3054], ["Pd", "4e", 0.231, 0.0339, 0.0758], ["Pd", "4e", 0.3627, 0.6837, 0.8905], ["Sb", "4e", 0.4136, 0.1972, 0.8391], ["P", "4e", 0.0494, 0.6907, 0.9509]], "relaxed_in": "r²SCAN", "starting_structure": "a calculated one from the Alexandria database"}, "values": {"filled_shells": {"Pd 4d": {"electrons_per_atom": 9.3, "centre_eV": -3.58, "lower_mark_eV": -5.8, "upper_mark_eV": -1.8}, "Sb 5s": {"electrons_per_atom": 1.7, "centre_eV": -9.68, "lower_mark_eV": -11.4, "upper_mark_eV": -2.1}, "Sb 5p": {"electrons_per_atom": 3.3, "centre_eV": -3.96, "lower_mark_eV": -6.3, "upper_mark_eV": -0.8}, "P 3p": {"electrons_per_atom": 3.5, "centre_eV": -5.18, "lower_mark_eV": -7.6, "upper_mark_eV": -1.0}}, "states_at_the_fermi_level_per_eV_per_atom": 0.31, "mean_states_per_eV_per_atom_in_ranges_from_the_fermi_level": {"−1.5 to 0 eV": 0.46, "−0.3 to 0 eV": 0.28, "0 to 0.3 eV": 0.36, "0 to 1.5 eV": 0.42}, "shares_at_the_fermi_level_percent": {"Pd 4d": 41, "Sb 5p": 22, "P 3p": 19, "Sb 5s": 5, "the rest": 13}, "states_at_the_fermi_level_per_eV_per_atom_of_its_element": {"Pd 4d": 0.21, "Sb 5s": 0.085, "Sb 5p": 0.34, "P 3p": 0.3}}, "ground_state": {"method": "r²SCAN", "program": "our DFT code", "energy_above_hull_meV_per_atom": 77, "magnetic_order": "none"}, "notes_on_the_results": {"notes": ["Within 1.5 eV of the Fermi level the density of states, per eV and atom and averaged over about 0.1 eV, is highest (0.62) at −1.45 eV. Within 1.5 eV of the Fermi level it is lowest (0.27) at −0.15 eV."]}, "run_times": {"this_property": ["Our DFT code, r²SCAN single point with density of states (20 atoms, 140 k-points, 960-point k-mesh for the density of states): 59 s on 16 vCPUs (AMD EPYC)."]}}